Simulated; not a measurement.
{"formula": "SrBiO2(NO3)", "space_group": "Cm", "property": "orbital make-up of the electronic states", "method": {"name": "r²SCAN, with Löwdin's projections of the states", "program": "our DFT code", "known_error": "In our tests on 61 crystals, our DFT code and VASP agreed within 0.05 eV on a centre and 1 point on a share nine times in ten, but another choice of orbitals often changes a share by 10 to 60% of itself, and typically moves a centre by 0.1 eV, or by 0.3 for an early metal's d and 0.7 for a metal's p."}, "notes": ["Our DFT code projects the states on free atoms' orbitals, made orthogonal by Löwdin's method, and our own script averages over energy, so counts and shares are approximate.", "A shell's centre is the mean energy of the middle 80% of its filled states, over all its element's atoms, and its marks are the means around their 10% and 90% points. Its count includes its share of the bonds, so a formally empty shell has one too.", "What a shell has below the lowest energy that is counted, as in the 2s bands of N, O and F, is left out, so its count can be short.", "Energies are from the valence-band top, and states are counted down to −12 eV, or −17 for Bi 6s. A shell may have gaps between its marks, so its centre is a mean and needn't be a level. Weight in a distant band can pull a mark far out, and the centre too.", "The shares of the highest filled and the lowest empty state are means over any states that are degenerate with them. Those within 0.3 eV can differ, since a flatter band nearby can outweigh that state.", "The rest of the states lies in shells that aren't named, such as most elements' outer s, or in no orbital, as between the atoms. Most metals' empty p shells aren't projected on, so their neighbours' counts and shares take in part of that weight.", "The empty d shell of Sr is projected on for the shares, and not for the counts.", "The d shell of Sr is wide enough to take in part of the neighbours' states, so its weight in the filled states can be too high.", "These states are calculated without spin–orbit coupling, which would split Bi 6p."], "caution": "The crystal's structure or ground state is in some doubt; see the notes after the results.", "values": {"filled_shells": {"Bi 6s": {"electrons_per_atom": 1.6, "centre_eV": -8.19, "lower_mark_eV": -9.9, "upper_mark_eV": -1.6}, "Bi 6p": {"electrons_per_atom": 1.5, "centre_eV": -2.88, "lower_mark_eV": -4.7, "upper_mark_eV": -0.8}, "N 2p": {"electrons_per_atom": 1.8, "centre_eV": -9.16, "lower_mark_eV": -9.6, "upper_mark_eV": -8.6}, "O 2p": {"electrons_per_atom": 4.7, "centre_eV": -3.29, "lower_mark_eV": -9.1, "upper_mark_eV": -1.0}}, "shares_within_0.3_eV_of_the_valence_band_top_percent": {"O 2p": 69, "Bi 6p": 13, "Bi 6s": 13, "Sr 4d": 1, "the rest": 3}, "shares_within_0.3_eV_of_the_conduction_band_bottom_percent": {"O 2p": 53, "N 2p": 37, "Bi 6p": 3, "Sr 4d": 3, "Bi 6s": 1, "the rest": 3}, "shares_of_the_highest_filled_state_percent": {"O 2p": 72, "Bi 6s": 14, "Bi 6p": 11, "the rest": 3}, "shares_of_the_lowest_empty_state_percent": {"O 2p": 46, "N 2p": 35, "Bi 6p": 13, "Sr 4d": 2, "the rest": 5}}, "structure": {"cell": {"a": 5.688, "b": 14.469, "c": 5.83, "beta": 89.49}, "sites": [["Sr", "4b", 0, 0.1569, 0], ["Bi", "4b", -0.0013, 0.3187, 0.5029], ["N", "2a", 0.4791, 0, 0.9708], ["N", "2a", 0.9818, 0, 0.4744], ["O", "2a", 0.2828, 0, 0.8747], ["O", "2a", 1.0501, 0, 0.2674], ["O", "4b", 0.075, 0.4246, 1.0183], ["O", "4b", 0.2474, 0.2484, 0.2722], ["O", "4b", 0.2476, 0.2493, 0.7328], ["O", "4b", 0.4477, 0.4249, 0.5736]], "relaxed_in": "r²SCAN", "starting_structure": "a calculated one from the Materials Project"}, "ground_state": {"method": "r²SCAN", "program": "our DFT code", "energy_above_hull_meV_per_atom": 0, "magnetic_order": "none"}, "notes_on_the_results": {"notes": ["The remaining notes are on the crystal's structure and ground state.", "The crystal's relaxation moved far from the starting structure.", "Learned potentials relaxed some other structures of this formula and put them higher, and DFT didn't calculate them, so one may still be lower.", "Without spin–orbit coupling, a wide gap in r²SCAN of an oxide of Bi is typically within about 10% of the measured edge of absorption."]}, "run_times": {"this_property": ["Our DFT code, r²SCAN single point with density of states, 2 runs (16 atoms, 5×5×5 k-mesh, 1,210-point k-mesh for the density of states): 69 to 77 s each on 16 vCPUs (AMD EPYC).", "Of these, the runs added for the analysis of the shells (methods run: r²SCAN) used 21 vCPU-minutes.", "Of these, the runs added for the analysis of the band edges (methods run: r²SCAN) used 18 vCPU-minutes.", "A calculation may also rest on runs that weren't added for it."]}}